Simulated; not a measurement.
{"formula": "RbF", "space_group": "Fm-3m", "property": "relaxed structure and ground state", "method": {"name": "optB88-vdW", "program": "VASP 6.6.1", "in_general": "The crystal is relaxed with density functional theory in VASP, a plane-wave PAW code, using optB88-vdW, a nonlocal van der Waals functional, with spin. DFT starts from a learned potential's guess (PET-MAD or PET-OMat) where that lies near the starting structure, and from the starting structure too where the guess goes far. A few collinear magnetic orders are tried wherever a moment survives, and the relaxation keeps the starting symmetry unless such an order lowers it. All this is at 0 K, for perfectly ordered crystals, without zero-point energy, spin–orbit coupling or a Hubbard U. VASP gives the energies, forces and stresses, and our own optimiser moves the atoms and the cell, with the stress corrected for the finite cutoff."}, "values": {"volume_Å3_per_atom": 22.36, "density_g_per_cm3": 3.88, "formation_energy_eV_per_atom": -2.888, "band_gap_eV": 5.67, "least_direct_gap_eV": 5.77, "magnetic_order": "none"}, "structure": {"cell": {"a": 5.635}, "sites": [["Rb", "4a", 0, 0, 0], ["F", "4b", 0.5, 0.5, 0.5]], "relaxed_in": "optB88-vdW", "starting_structure": "a measured one from the Crystallography Open Database", "before_relaxation": {"space_group": "Fm-3m", "cell": {"a": 5.64}, "sites": [["Rb", "4a", 0, 0, 0], ["F", "4b", 0.5, 0.5, 0.5]]}}, "measured": ["Measured at an unlisted temperature: a = 5.640 Å (Wyckoff, Crystal Structures, volume 1, 1963; COD 9008708). The relaxed volume is 0.3% smaller."], "notes_on_the_results": {"notes": ["Relaxed RbF: space group Fm-3m, 2 atoms in the primitive cell, 22.36 Å³ per atom, 3.88 g/cm³", "Neighbours: Rb has 6 F at 2.82 Å [RbF₆ octahedron]. F has 6 Rb at 2.82 Å. The shortest Rb–Rb distance is 3.98 Å.", "Formation energy: −2.888 eV per atom, from bcc Rb (space group Im-3m) and F₂ molecules.", "Magnetism: no moments survive from a start with parallel spins.", "Band gap (optB88-vdW): 5.67 eV, indirect, from X to Γ. The least direct gap is 5.77 eV, at Γ."]}, "run_times": {"this_calculation": ["VASP, optB88-vdW single point, 2 runs (2 atoms): 10 s (432 k-points) and 14 s (5×5×5 k-mesh, spin-polarised, light settings) on 16 vCPUs (AMD EPYC).", "The learned potential PET-OMat, finite-difference Hessian to precondition DFT's relaxation (2 atoms): 9 s on 4 vCPUs (AMD EPYC).", "VASP, optB88-vdW relaxation (2 atoms, 5×5×5 k-mesh, 3 steps): 27 s on 16 vCPUs (AMD EPYC).", "VASP, optB88-vdW single point with band energies (2 atoms, 6×6×6 k-mesh, bands at 80 k-points): 15 s on 16 vCPUs (AMD EPYC).", "Together these used 18 vCPU-minutes."]}}